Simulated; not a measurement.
{"formula": "BiScCr2O6", "space_group": "R3", "property": "dielectric response", "method": {"name": "r²SCAN+U (U = 1 eV on Cr) finite displacements for the vibrations and the Born charges, by forces and Berry phases, and HSE06 perturbation theory for the electronic permittivity, at 0 K, in its magnetic order", "program": "dft", "known_error": "In our tests of this method on magnetic insulators in which HSE06 gave a value, most of them with a U, the electronic permittivity was typically 5% from the measured one (12 crystals, whose mean errors reached 10%), and the static one typically 7% (15, many measured at room temperature, whose mean errors reached 21%)."}, "notes": ["Perturbation theory here doesn't take r²SCAN with spin, so the electronic permittivity is HSE06's, on the same structure.", "r²SCAN can greatly overstate the polar distortion of a salt of Pb or Bi, and the frequencies and the static permittivity may then be well off.", "The indices and the reflectance, at normal incidence, hold well below the gap and above the vibrations, and the polarisability is by Clausius and Mossotti's relation. A single permittivity is a mean over directions, and the single index and the reflectance follow from the mean electronic permittivity. The principal indices are listed lowest first, and the birefringence is their spread.", "Tensors have x along a and y in the plane of a and b, and a Born tensor is that of the atom at its site's listed position, with a row for each direction of the field. An element's sites are numbered in the structure's order.", "The listed frequencies are harmonic, at Γ and transverse, with each degenerate set given once. Stability away from Γ wasn't calculated.", "The static permittivity is for a cell that keeps its shape, so it leaves out any part from a piezoelectric strain.", "The values leave out spin–orbit coupling.", "The remaining notes are on the crystal's structure and ground state.", "In our tests on oxides, the gap in r²SCAN with a U missed measured ones by 0.5 eV on average, and was about as often too wide as too narrow.", "With spin–orbit coupling a gap in r²SCAN+U is usually too narrow, so it needn't be nearer the real one than the gap without.", "r²SCAN+U can choose the wrong magnetic order, or give one to a crystal that really has none."], "values": {"static_permittivity": 23.1, "electronic_permittivity": 5.43, "ionic_permittivity": 17.7, "refractive_index": 2.33, "principal_refractive_indices": [2.307, 2.342, 2.342], "birefringence": 0.035, "reflectance_below_the_gap": 0.16, "electronic_polarisability_Å3_per_formula_unit": 16.0, "static_permittivity_tensor": [[24.0, 0, 0], [0, 24.0, 0], [0, 0, 21.4]], "electronic_permittivity_tensor": [[5.49, 0, 0], [0, 5.49, 0], [0, 0, 5.32]], "born_charges_e": [{"site": "Bi", "mean": 4.87, "tensor": [[5.19, 0.15, 0], [-0.15, 5.19, 0], [0, 0, 4.24]]}, {"site": "Sc", "mean": 3.93, "tensor": [[4.03, -0.39, 0], [0.39, 4.03, 0], [0, 0, 3.73]]}, {"site": "Cr1", "mean": 3.4, "tensor": [[3.41, 0.14, 0], [-0.14, 3.41, 0], [0, 0, 3.37]]}, {"site": "Cr2", "mean": 3.38, "tensor": [[3.36, -0.05, 0], [0.05, 3.36, 0], [0, 0, 3.42]]}, {"site": "O1", "mean": -2.56, "tensor": [[-2.9, -0.22, -0.09], [-0.16, -2.15, 0.64], [-0.07, 0.71, -2.64]]}, {"site": "O2", "mean": -2.63, "tensor": [[-2.65, -0.02, 0.82], [-0.19, -2.96, -0.02], [0.93, -0.14, -2.27]]}], "infrared_active_frequencies_cm-1": [127, 130, 253, 261, 278, 321, 332, 360, 365, 379, 399, 407, 452, 488, 521, 553, 556, 686], "permittivity_that_each_adds": [1.93, 5.82, 0.89, 1.35, 0.2, 0.93, 0.62, 0.42, 0.08, 0.12, 0.86, 2.71, 0.38, 0.39, 0.51, 0.14, 0.32, 0.02], "other_optical_frequencies_cm-1": [], "highest_polar_longitudinal_frequency_cm-1": 707}, "structure": {"cell": {"a": 5.352, "c": 13.627}, "sites": [["Bi", "3a", 0, 0, 0], ["Sc", "3a", 0, 0, 0.4844], ["Cr", "3a", 0, 0, 0.2731], ["Cr", "3a", 0, 0, 0.7761], ["O", "9b", 0.0139, 0.6294, 0.5331], ["O", "9b", 0.0201, 0.4318, 0.0361]], "relaxed_in": "r²SCAN+U (U = 1 eV on Cr)", "starting_structure": "a calculated one from the Alexandria database"}, "ground_state": {"method": "r²SCAN+U", "program": "dft", "energy_above_hull_meV_per_atom": 71, "magnetic_order": "antiferromagnetic"}, "notes_on_the_results": {"notes": ["Of the 17.7 that the ions add to the mean permittivity, 5.82 comes from the vibration at 130 cm⁻¹ (kinetic energy 49% Bi, 25% O and 17% Cr), 2.71 from that at 407 cm⁻¹ (76% O and 24% Cr) and 1.93 from that at 127 cm⁻¹ (52% Bi, 20% O and 20% Cr). The polar vibrations' mean frequency, weighted by what each adds and taken over inverse squares, is 180 cm⁻¹.", "The lowest optical vibration's kinetic energy is 52% Bi, 20% O and 20% Cr, and the highest one's 99% O.", "For comparison, the crystal was relaxed again and calculated wholly in PBEsol, with a U of 2.8 eV on Cr. Its volume there is 1.1% smaller. Its gap on the k-mesh is then 2.22 eV. That gives a mean electronic permittivity of 6.69 and a static one of 23.5, with the lowest vibration at 124 cm⁻¹. That relaxation, and any run in PBEsol with phonons or Berry phases, count in this record's times, but not in its values."]}, "run_times": {"this_property": ["r²SCAN+U finite-difference Γ-point phonons with their ground state (20 atoms, 64 k-points, spin-polarised): 7.3 min on 16 vCPUs (Intel Xeon).", "r²SCAN+U single point with Berry-phase polarisation, 21 runs (20 atoms, 6×6×6 k-mesh, spin-polarised): 23 s to 1.9 min each on 16 vCPUs, summing to 27 min.", "HSE06 single point (20 atoms, 25 k-points, spin-polarised): 34 s on 16 vCPUs (Intel Xeon).", "HSE06 DFPT permittivity and Born charges with their ground state (20 atoms, 25 k-points, further k-points of its own for the field's response, spin-polarised): 4.5 min on 32 vCPUs (Intel Xeon).", "PBEsol+U single point (20 atoms, 49 k-points, spin-polarised): 6 s on 4 vCPUs (AMD EPYC).", "PBEsol+U single point (20 atoms, 196 k-points, spin-polarised): 16 s on 16 vCPUs (Intel Xeon).", "PBEsol+U relaxation (20 atoms, 49 k-points, spin-polarised, 6 steps): 14 s on 16 vCPUs (Intel Xeon).", "PBEsol+U single point with band energies, 2 runs (20 atoms, 196 k-points, spin-polarised): 21 s (bands at 10 k-points) and 32 s (bands at 47 k-points) on 16 vCPUs (Intel Xeon).", "PBEsol+U DFPT Γ-point phonons, permittivity and Born charges with their ground state (20 atoms, 64 k-points, further k-points of its own for the field's response, spin-polarised): 3.8 min on 16 vCPUs (Intel Xeon).", "Together these used 13 vCPU-hours."]}}